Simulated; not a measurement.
{"formula": "Sr5Ca3Mn4Fe4O24", "space_group": "Cm", "property": "Bader charges", "method": {"name": "r²SCAN+U (U = 1.7 eV on Mn and 2.5 eV on Fe), with Bader's analysis of the density", "program": "our DFT code", "known_error": "In our tests on over 100 crystals, our DFT code's and VASP's mean charges of an element differed by 0.01 e in the median, and by about 0.3 e at most, in perchlorates, where our DFT code's match a calculation with all the electrons."}, "notes": ["Sites are numbered by element in the order of the structure's list, and are given only where an element's atoms differ by 0.05 e or more.", "A Bader charge is not an oxidation state: in a salt it's usually smaller, and in an alloy it also counts how the atoms share the space.", "Our own script averages the atoms' charges, and gives any maximum of the density on a bond between two like atoms of a non-metal or metalloid to those atoms.", "Electrons between the atoms, as in an electride, count as an atom's unless the density has a maximum there.", "The remaining notes are on the crystal's structure and ground state.", "r²SCAN+U can choose the wrong magnetic order, or give one to a crystal that really has none."], "caution": "The crystal's structure or ground state is in some doubt; see the notes after the results.", "structure": {"cell": {"a": 10.816, "b": 10.743, "c": 7.58, "beta": 90.01}, "sites": [["Sr", "2a", 0.0011, 0, -0.0006], ["Sr", "2a", -0.0001, 0, 0.4979], ["Sr", "2a", 0.5, 0, 0], ["Sr", "4b", 0.2483, 0.2501, -0.0005], ["Ca", "2a", 0.4975, 0, 0.4968], ["Ca", "4b", 0.2494, 0.2482, 0.4967], ["Mn", "2a", 0.2499, 0, 0.252], ["Mn", "2a", 0.25, 0, 0.7457], ["Mn", "4b", 0.4994, 0.2492, 0.2518], ["Fe", "2a", 0.748, 0, 0.2516], ["Fe", "2a", 0.7475, 0, 0.7459], ["Fe", "4b", 0.4994, 0.2492, 0.7458], ["O", "2a", 0.2685, 0, -0.0009], ["O", "2a", 0.2296, 0, 0.4979], ["O", "2a", 0.7232, 0, 0.502], ["O", "2a", 0.7674, 0, 0.995], ["O", "4b", 0.1226, 0.3749, 0.2319], ["O", "4b", 0.1244, 0.3769, 0.7666], ["O", "4b", 0.1253, 0.1249, 0.2321], ["O", "4b", 0.1251, 0.1247, 0.7642], ["O", "4b", 0.3698, 0.3733, 0.7225], ["O", "4b", 0.3742, 0.1242, 0.7179], ["O", "4b", 0.3744, 0.1242, 0.2792], ["O", "4b", 0.3722, 0.3713, 0.2742], ["O", "4b", 0.5265, 0.2474, 0.4975], ["O", "4b", 0.4816, 0.2495, -0.0004]], "relaxed_in": "r²SCAN+U (U = 1.7 eV on Mn and 2.5 eV on Fe)", "starting_structure": "a calculated one from the Materials Project"}, "values": {"mean_charges_e": {"Sr": 1.62, "Ca": 1.63, "Mn": 2.0, "Fe": 1.97, "O": -1.2}, "charges_of_unlike_sites_e": {"O1": -1.23, "O2": -1.19, "O3": -1.16, "O4": -1.19, "O5": -1.2, "O6": -1.17, "O7": -1.22, "O8": -1.21, "O9": -1.19, "O10": -1.21, "O11": -1.22, "O12": -1.22, "O13": -1.18, "O14": -1.22}, "mean_basin_volumes_Å3": {"Sr": 14.7, "Ca": 11.5, "Mn": 6.6, "Fe": 6.6, "O": 11.7}}, "ground_state": {"method": "r²SCAN+U", "program": "our DFT code", "energy_above_hull_meV_per_atom": 34, "magnetic_order": "ferrimagnetic"}, "notes_on_the_results": {"notes": ["The remaining notes are on the crystal's structure and ground state.", "The crystal comes out as a metal with its U, which suits insulators: a U favours moments, and an order of charges or orbitals that would open a gap can be missed."]}, "run_times": {"this_property": ["Our DFT code, r²SCAN+U single point with Bader charges (40 atoms, 200 k-points, spin-polarised): 10 min on 16 vCPUs (Intel Xeon)."]}}